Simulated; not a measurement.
{"formula": "CuTa2S6", "space_group": "C2/m", "property": "plasma frequency and Fermi velocity", "method": {"name": "r²SCAN+rVV10", "program": "The DFT code and BoltzTraP2 26.3.1", "known_error": "In our tests on 28 metals, its plasma frequencies missed the measured ones by 13% in the median and were mostly too high, most of all in the magnets Fe and FeSn, at 1.7 and 2.6 times the measured."}, "notes": ["BoltzTraP2 interpolated the bands from 868 irreducible k-points. The sums over the Fermi surface are at 300 K, without spin–orbit coupling, averaged over magnetic domains. The plasma frequency is Drude's, unscreened. All electrons are taken to have one mean free path λ, which isn't calculated. Correlations that make electrons heavier are left out.", "These are the figures of the magnetic order that is given, and can change much with that order."], "caution": "The crystal's structure or ground state is in some doubt; see the notes after the results.", "structure": {"cell": {"a": 11.985, "b": 3.276, "c": 10.026, "beta": 117.48}, "sites": [["Cu", "2a", 0, 0, 0], ["Ta", "4i", 0.3137, 0, 0.7068], ["S", "4i", 0.0123, 0, 0.2324], ["S", "4i", 0.214, 0, 0.1256], ["S", "4i", 0.3422, 0, 0.4636]], "relaxed_in": "r²SCAN+rVV10", "starting_structure": "a calculated one from the Alexandria database"}, "values": {"plasma_frequency_eV": 1.47, "rms_fermi_velocity_1e5_m_per_s": 2.05, "resistivity_times_mean_free_path_1e-16_ohm_m2": 53.4, "lowest_plasma_frequency_eV": 0.71, "highest_plasma_frequency_eV": 2.2, "resistivity_times_mean_free_path_along_best_axis_1e-16_ohm_m2": 28.5, "resistivity_times_mean_free_path_along_worst_axis_1e-16_ohm_m2": 177}, "ground_state": {"method": "r²SCAN+rVV10", "program": "dft", "energy_above_hull_meV_per_atom": 70, "magnetic_order": "antiferromagnetic"}, "notes_on_the_results": {"notes": ["The plasma frequency is 2.20 eV along b, 1.07 normal to the bc plane and 0.71 along c, with a root mean square of 1.47. On their own k-mesh, these sums have 0.38 states per eV and atom at the Fermi level.", "The resistivity times λ is 28.5 × 10⁻¹⁶ Ω m² along b, 64.8 at 12° from the normal to the bc plane and 177 at 12° from c, with a harmonic mean of 53.4.", "The remaining notes are on the crystal's structure and ground state.", "Only some starts reach its moments, and DFT often gives such a metal moments that the real one lacks, so this one's may not be real."]}, "run_times": {"this_property": ["r²SCAN+rVV10 single point with band energies, 6 runs (18 atoms, 320 k-points, spin-polarised): from 58 s (bands at 434 k-points) to 1.8 min (bands at 320 k-points) on 16 vCPUs (AMD EPYC), summing to 7.6 min.", "BoltzTraP2, band interpolation and Boltzmann transport, 3 runs (18 atoms, 8 bands): from 3 s (110 irreducible k-points) to 5 s (868 irreducible k-points) on 4 vCPUs (AMD EPYC), summing to 11 s.", "Together these used 2.0 vCPU-hours."]}}